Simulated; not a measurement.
{"series": "exchange with a surface group, as the crystal changes (reaction: Si₂H₆(g) + H* → SiH₃* + SiH₄(g); face: (001)-2×1; cover of the other sites: H)", "what_changes": "the crystal", "about": "These values are gathered from the members' own records, and the series may have further members that aren't given here. A pair of members is compared in the methods that have both. The methods disagree on it if two put it in opposite orders, each by more than any stated margin, and it's otherwise too close to tell if one is within that margin. Signs are counted likewise. A percentage is null where the mean size is within the margin. Agreement between methods doesn't show that they're right.", "quantities": [{"quantity": "the barrier from the lowest earlier minimum on the surface to the saddle, in eV", "methods_and_checks": ["Plane-wave PAW DFT on slabs in the DFT code, with no zero-point terms. A learned potential proposed the structures, r²SCAN+rVV10 converged them, and any other method is a single point on those. This sort of step hasn't been checked against measurements. Where 17 of our saddles' energies from the gas were set against experiments, mostly for small molecules on silicon and metals, r²SCAN+rVV10 was off by 0.38 eV on average (70% of their mean size), and too low in 16. On the same structures the error was 0.30 eV (55%) in rev-vdW-DF2, 0.28 eV (51%) in RPBE. RPBE has no dispersion term, so can put a state that dispersion binds, as it does a large adsorbed molecule, far too high. The methods' agreement is therefore also counted without it. A value “on a cluster” is a hybrid's on the slab, corrected to the named method on a cluster that is cut from it, and so isn't independent of that hybrid's."], "members": [{"member": "Ge, at a surface Ge atom", "r²SCAN+rVV10": 2.22, "CCSD(T) on a cluster": 2.54, "HSE06-D3(BJ)": 2.24, "rev-vdW-DF2": 2.01, "RPBE": 2.08, "ωB97M-V": 2.58}, {"member": "Si, at a surface Si atom", "r²SCAN+rVV10": 1.87, "CCSD(T) on a cluster": 2.03, "HSE06-D3(BJ)": 1.88, "rev-vdW-DF2": 1.76, "RPBE": 1.55, "ωB97M-V": 1.92}], "agreement": {"margin": 0.03, "all methods but CCSD(T) on a cluster and RPBE": {"on_each_member's_sign": {"agree": 2, "disagree": 0}, "on_each_pair's_order": {"agree": 1, "disagree": 0}}, "all methods": {"on_each_member's_sign": {"agree": 2, "disagree": 0}, "on_each_pair's_order": {"agree": 1, "disagree": 0}}, "HSE06-D3(BJ) against r²SCAN+rVV10": {"on_each_member's_sign": {"agree": 2, "disagree": 0}, "on_each_pair's_order": {"agree": 1, "disagree": 0}, "mean_difference": 0.015, "mean_absolute_difference_as_percent_of_the_mean_size": 0.7, "mean_absolute_difference_in_changes_between_members_as_percent_of_their_mean_size": 2.9}, "rev-vdW-DF2 against r²SCAN+rVV10": {"on_each_member's_sign": {"agree": 2, "disagree": 0}, "on_each_pair's_order": {"agree": 1, "disagree": 0}, "mean_difference": -0.16, "mean_absolute_difference_as_percent_of_the_mean_size": 7.8, "mean_absolute_difference_in_changes_between_members_as_percent_of_their_mean_size": 28.6}, "ωB97M-V against r²SCAN+rVV10": {"on_each_member's_sign": {"agree": 2, "disagree": 0}, "on_each_pair's_order": {"agree": 1, "disagree": 0}, "mean_difference": 0.205, "mean_absolute_difference_as_percent_of_the_mean_size": 10.0, "mean_absolute_difference_in_changes_between_members_as_percent_of_their_mean_size": 88.6}, "CCSD(T) on a cluster against r²SCAN+rVV10": {"on_each_member's_sign": {"agree": 2, "disagree": 0}, "on_each_pair's_order": {"agree": 1, "disagree": 0}, "mean_difference": 0.24, "mean_absolute_difference_as_percent_of_the_mean_size": 11.7, "mean_absolute_difference_in_changes_between_members_as_percent_of_their_mean_size": 45.7}, "RPBE against r²SCAN+rVV10": {"on_each_member's_sign": {"agree": 2, "disagree": 0}, "on_each_pair's_order": {"agree": 1, "disagree": 0}, "mean_difference": -0.23, "mean_absolute_difference_as_percent_of_the_mean_size": 11.2, "mean_absolute_difference_in_changes_between_members_as_percent_of_their_mean_size": 51.4}}}, {"quantity": "the largest rise on the whole way from the reactants to the products, any desorption included, in eV", "methods_and_checks": ["Plane-wave PAW DFT on slabs in the DFT code, with no zero-point terms. A learned potential proposed the structures, r²SCAN+rVV10 converged them, and any other method is a single point on those. This sort of step hasn't been checked against measurements. Where 17 of our saddles' energies from the gas were set against experiments, mostly for small molecules on silicon and metals, r²SCAN+rVV10 was off by 0.38 eV on average (70% of their mean size), and too low in 16. On the same structures the error was 0.30 eV (55%) in rev-vdW-DF2, 0.28 eV (51%) in RPBE. RPBE has no dispersion term, so can put a state that dispersion binds, as it does a large adsorbed molecule, far too high. The methods' agreement is therefore also counted without it. A value “on a cluster” is a hybrid's on the slab, corrected to the named method on a cluster that is cut from it, and so isn't independent of that hybrid's."], "members": [{"member": "Ge, at a surface Ge atom", "r²SCAN+rVV10": 2.22, "CCSD(T) on a cluster": 2.54, "HSE06-D3(BJ)": 2.24, "rev-vdW-DF2": 2.01, "RPBE": 2.45, "ωB97M-V": 2.58}, {"member": "Si, at a surface Si atom", "r²SCAN+rVV10": 1.87, "CCSD(T) on a cluster": 2.03, "HSE06-D3(BJ)": 1.88, "rev-vdW-DF2": 1.76, "RPBE": 1.94, "ωB97M-V": 1.92}], "agreement": {"margin": 0.03, "all methods but CCSD(T) on a cluster and RPBE": {"on_each_member's_sign": {"agree": 2, "disagree": 0}, "on_each_pair's_order": {"agree": 1, "disagree": 0}}, "all methods": {"on_each_member's_sign": {"agree": 2, "disagree": 0}, "on_each_pair's_order": {"agree": 1, "disagree": 0}}, "HSE06-D3(BJ) against r²SCAN+rVV10": {"on_each_member's_sign": {"agree": 2, "disagree": 0}, "on_each_pair's_order": {"agree": 1, "disagree": 0}, "mean_difference": 0.015, "mean_absolute_difference_as_percent_of_the_mean_size": 0.7, "mean_absolute_difference_in_changes_between_members_as_percent_of_their_mean_size": 2.9}, "rev-vdW-DF2 against r²SCAN+rVV10": {"on_each_member's_sign": {"agree": 2, "disagree": 0}, "on_each_pair's_order": {"agree": 1, "disagree": 0}, "mean_difference": -0.16, "mean_absolute_difference_as_percent_of_the_mean_size": 7.8, "mean_absolute_difference_in_changes_between_members_as_percent_of_their_mean_size": 28.6}, "ωB97M-V against r²SCAN+rVV10": {"on_each_member's_sign": {"agree": 2, "disagree": 0}, "on_each_pair's_order": {"agree": 1, "disagree": 0}, "mean_difference": 0.205, "mean_absolute_difference_as_percent_of_the_mean_size": 10.0, "mean_absolute_difference_in_changes_between_members_as_percent_of_their_mean_size": 88.6}, "CCSD(T) on a cluster against r²SCAN+rVV10": {"on_each_member's_sign": {"agree": 2, "disagree": 0}, "on_each_pair's_order": {"agree": 1, "disagree": 0}, "mean_difference": 0.24, "mean_absolute_difference_as_percent_of_the_mean_size": 11.7, "mean_absolute_difference_in_changes_between_members_as_percent_of_their_mean_size": 45.7}, "RPBE against r²SCAN+rVV10": {"on_each_member's_sign": {"agree": 2, "disagree": 0}, "on_each_pair's_order": {"agree": 1, "disagree": 0}, "mean_difference": 0.15, "mean_absolute_difference_as_percent_of_the_mean_size": 7.3, "mean_absolute_difference_in_changes_between_members_as_percent_of_their_mean_size": 45.7}}}, {"quantity": "the saddle's energy from the gas, in eV", "methods_and_checks": ["Plane-wave PAW DFT on slabs in the DFT code, with no zero-point terms. A learned potential proposed the structures, r²SCAN+rVV10 converged them, and any other method is a single point on those. This sort of step hasn't been checked against measurements. Where 17 of our saddles' energies from the gas were set against experiments, mostly for small molecules on silicon and metals, r²SCAN+rVV10 was off by 0.38 eV on average (70% of their mean size), and too low in 16. On the same structures the error was 0.30 eV (55%) in rev-vdW-DF2, 0.28 eV (51%) in RPBE. RPBE has no dispersion term, so can put a state that dispersion binds, as it does a large adsorbed molecule, far too high. The methods' agreement is therefore also counted without it. A value “on a cluster” is a hybrid's on the slab, corrected to the named method on a cluster that is cut from it, and so isn't independent of that hybrid's."], "members": [{"member": "Ge, at a surface Ge atom", "r²SCAN+rVV10": 1.85, "CCSD(T) on a cluster": 2.04, "HSE06-D3(BJ)": 1.68, "rev-vdW-DF2": 1.67, "RPBE": 2.45, "ωB97M-V": 2.07}, {"member": "Si, at a surface Si atom", "r²SCAN+rVV10": 1.53, "CCSD(T) on a cluster": 1.55, "HSE06-D3(BJ)": 1.35, "rev-vdW-DF2": 1.41, "RPBE": 1.94, "ωB97M-V": 1.43}], "agreement": {"margin": 0.03, "all methods but CCSD(T) on a cluster and RPBE": {"on_each_member's_sign": {"agree": 2, "disagree": 0}, "on_each_pair's_order": {"agree": 1, "disagree": 0}}, "all methods": {"on_each_member's_sign": {"agree": 2, "disagree": 0}, "on_each_pair's_order": {"agree": 1, "disagree": 0}}, "HSE06-D3(BJ) against r²SCAN+rVV10": {"on_each_member's_sign": {"agree": 2, "disagree": 0}, "on_each_pair's_order": {"agree": 1, "disagree": 0}, "mean_difference": -0.175, "mean_absolute_difference_as_percent_of_the_mean_size": 10.4, "mean_absolute_difference_in_changes_between_members_as_percent_of_their_mean_size": 3.1}, "rev-vdW-DF2 against r²SCAN+rVV10": {"on_each_member's_sign": {"agree": 2, "disagree": 0}, "on_each_pair's_order": {"agree": 1, "disagree": 0}, "mean_difference": -0.15, "mean_absolute_difference_as_percent_of_the_mean_size": 8.9, "mean_absolute_difference_in_changes_between_members_as_percent_of_their_mean_size": 18.8}, "ωB97M-V against r²SCAN+rVV10": {"on_each_member's_sign": {"agree": 2, "disagree": 0}, "on_each_pair's_order": {"agree": 1, "disagree": 0}, "mean_difference": 0.06, "mean_absolute_difference_as_percent_of_the_mean_size": 9.5, "mean_absolute_difference_in_changes_between_members_as_percent_of_their_mean_size": 100.0}, "CCSD(T) on a cluster against r²SCAN+rVV10": {"on_each_member's_sign": {"agree": 2, "disagree": 0}, "on_each_pair's_order": {"agree": 1, "disagree": 0}, "mean_difference": 0.105, "mean_absolute_difference_as_percent_of_the_mean_size": 6.2, "mean_absolute_difference_in_changes_between_members_as_percent_of_their_mean_size": 53.1}, "RPBE against r²SCAN+rVV10": {"on_each_member's_sign": {"agree": 2, "disagree": 0}, "on_each_pair's_order": {"agree": 1, "disagree": 0}, "mean_difference": 0.505, "mean_absolute_difference_as_percent_of_the_mean_size": 29.9, "mean_absolute_difference_in_changes_between_members_as_percent_of_their_mean_size": 59.4}}}, {"quantity": "the adsorption energy, in eV", "methods_and_checks": ["Plane-wave PAW DFT on slabs in the DFT code, with no zero-point terms. A learned potential proposed the structures, r²SCAN+rVV10 converged them, and any other method is a single point on those. This sort of step hasn't been checked against measurements. Where 17 of our saddles' energies from the gas were set against experiments, mostly for small molecules on silicon and metals, r²SCAN+rVV10 was off by 0.38 eV on average (70% of their mean size), and too low in 16. On the same structures the error was 0.30 eV (55%) in rev-vdW-DF2, 0.28 eV (51%) in RPBE. RPBE has no dispersion term, so can put a state that dispersion binds, as it does a large adsorbed molecule, far too high. The methods' agreement is therefore also counted without it. A value “on a cluster” is a hybrid's on the slab, corrected to the named method on a cluster that is cut from it, and so isn't independent of that hybrid's."], "members": [{"member": "Ge, at a surface Ge atom", "r²SCAN+rVV10": -0.37, "CCSD(T) on a cluster": -0.5, "HSE06-D3(BJ)": -0.56, "rev-vdW-DF2": -0.34, "RPBE": 0.37, "ωB97M-V": -0.51}, {"member": "Si, at a surface Si atom", "r²SCAN+rVV10": -0.34, "CCSD(T) on a cluster": -0.47, "HSE06-D3(BJ)": -0.53, "rev-vdW-DF2": -0.35, "RPBE": 0.39, "ωB97M-V": -0.49}], "agreement": {"margin": 0.03, "all methods but CCSD(T) on a cluster and RPBE": {"on_each_member's_sign": {"agree": 2, "disagree": 0}, "on_each_pair's_order": {"agree": 0, "disagree": 0, "too_close_to_tell": 1}}, "all methods": {"on_each_member's_sign": {"agree": 0, "disagree": 2}, "on_each_pair's_order": {"agree": 0, "disagree": 0, "too_close_to_tell": 1}}, "HSE06-D3(BJ) against r²SCAN+rVV10": {"on_each_member's_sign": {"agree": 2, "disagree": 0}, "on_each_pair's_order": {"agree": 0, "disagree": 0, "too_close_to_tell": 1}, "mean_difference": -0.19, "mean_absolute_difference_as_percent_of_the_mean_size": 53.5, "mean_absolute_difference_in_changes_between_members_as_percent_of_their_mean_size": null}, "rev-vdW-DF2 against r²SCAN+rVV10": {"on_each_member's_sign": {"agree": 2, "disagree": 0}, "on_each_pair's_order": {"agree": 0, "disagree": 0, "too_close_to_tell": 1}, "mean_difference": 0.01, "mean_absolute_difference_as_percent_of_the_mean_size": 5.6, "mean_absolute_difference_in_changes_between_members_as_percent_of_their_mean_size": null}, "ωB97M-V against r²SCAN+rVV10": {"on_each_member's_sign": {"agree": 2, "disagree": 0}, "on_each_pair's_order": {"agree": 0, "disagree": 0, "too_close_to_tell": 1}, "mean_difference": -0.145, "mean_absolute_difference_as_percent_of_the_mean_size": 40.8, "mean_absolute_difference_in_changes_between_members_as_percent_of_their_mean_size": null}, "CCSD(T) on a cluster against r²SCAN+rVV10": {"on_each_member's_sign": {"agree": 2, "disagree": 0}, "on_each_pair's_order": {"agree": 0, "disagree": 0, "too_close_to_tell": 1}, "mean_difference": -0.13, "mean_absolute_difference_as_percent_of_the_mean_size": 36.6, "mean_absolute_difference_in_changes_between_members_as_percent_of_their_mean_size": null}, "RPBE against r²SCAN+rVV10": {"on_each_member's_sign": {"agree": 0, "disagree": 2}, "on_each_pair's_order": {"agree": 0, "disagree": 0, "too_close_to_tell": 1}, "mean_difference": 0.735, "mean_absolute_difference_as_percent_of_the_mean_size": 207.0, "mean_absolute_difference_in_changes_between_members_as_percent_of_their_mean_size": null}}}, {"quantity": "the reaction energy, in eV", "methods_and_checks": ["Plane-wave PAW DFT on slabs in the DFT code, with no zero-point terms. A learned potential proposed the structures, r²SCAN+rVV10 converged them, and any other method is a single point on those. This sort of step hasn't been checked against measurements. Where 17 of our saddles' energies from the gas were set against experiments, mostly for small molecules on silicon and metals, r²SCAN+rVV10 was off by 0.38 eV on average (70% of their mean size), and too low in 16. On the same structures the error was 0.30 eV (55%) in rev-vdW-DF2, 0.28 eV (51%) in RPBE. RPBE has no dispersion term, so can put a state that dispersion binds, as it does a large adsorbed molecule, far too high. The methods' agreement is therefore also counted without it. A value “on a cluster” is a hybrid's on the slab, corrected to the named method on a cluster that is cut from it, and so isn't independent of that hybrid's."], "members": [{"member": "Ge, at a surface Ge atom", "r²SCAN+rVV10": -0.42, "CCSD(T) on a cluster": -0.49, "HSE06-D3(BJ)": -0.51, "rev-vdW-DF2": -0.44, "RPBE": -0.24, "ωB97M-V": -0.47}, {"member": "Si, at a surface Si atom", "r²SCAN+rVV10": -0.29, "CCSD(T) on a cluster": -0.34, "HSE06-D3(BJ)": -0.39, "rev-vdW-DF2": -0.32, "RPBE": -0.11, "ωB97M-V": -0.33}], "agreement": {"margin": 0.03, "all methods but CCSD(T) on a cluster and RPBE": {"on_each_member's_sign": {"agree": 2, "disagree": 0}, "on_each_pair's_order": {"agree": 1, "disagree": 0}}, "all methods": {"on_each_member's_sign": {"agree": 2, "disagree": 0}, "on_each_pair's_order": {"agree": 1, "disagree": 0}}, "HSE06-D3(BJ) against r²SCAN+rVV10": {"on_each_member's_sign": {"agree": 2, "disagree": 0}, "on_each_pair's_order": {"agree": 1, "disagree": 0}, "mean_difference": -0.095, "mean_absolute_difference_as_percent_of_the_mean_size": 26.8, "mean_absolute_difference_in_changes_between_members_as_percent_of_their_mean_size": 7.7}, "rev-vdW-DF2 against r²SCAN+rVV10": {"on_each_member's_sign": {"agree": 2, "disagree": 0}, "on_each_pair's_order": {"agree": 1, "disagree": 0}, "mean_difference": -0.025, "mean_absolute_difference_as_percent_of_the_mean_size": 7.0, "mean_absolute_difference_in_changes_between_members_as_percent_of_their_mean_size": 7.7}, "ωB97M-V against r²SCAN+rVV10": {"on_each_member's_sign": {"agree": 2, "disagree": 0}, "on_each_pair's_order": {"agree": 1, "disagree": 0}, "mean_difference": -0.045, "mean_absolute_difference_as_percent_of_the_mean_size": 12.7, "mean_absolute_difference_in_changes_between_members_as_percent_of_their_mean_size": 7.7}, "CCSD(T) on a cluster against r²SCAN+rVV10": {"on_each_member's_sign": {"agree": 2, "disagree": 0}, "on_each_pair's_order": {"agree": 1, "disagree": 0}, "mean_difference": -0.06, "mean_absolute_difference_as_percent_of_the_mean_size": 16.9, "mean_absolute_difference_in_changes_between_members_as_percent_of_their_mean_size": 15.4}, "RPBE against r²SCAN+rVV10": {"on_each_member's_sign": {"agree": 2, "disagree": 0}, "on_each_pair's_order": {"agree": 1, "disagree": 0}, "mean_difference": 0.18, "mean_absolute_difference_as_percent_of_the_mean_size": 50.7, "mean_absolute_difference_in_changes_between_members_as_percent_of_their_mean_size": 0.0}}}]}